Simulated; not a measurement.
{"title": "The resistivity that dilute N adds to Mo3Si", "method": "Plane-wave PAW DFT in our DFT code, at 570 eV with a Fermi–Dirac smearing of 0.1 eV. In a small cell of 64 sites, r²SCAN relaxed each defect from one or more shaken starts with no symmetry, and the lowest end was searched for lower electronic and magnetic states in each functional but LAK, which is run without spin, and only where r²SCAN finds no moment. A moment that gains under 0.01 eV is dropped. That form, and up to two within 0.2 eV of it, were then relaxed with their symmetry held in a large cell of 216 sites at the crystal's own lattice, which chose between them. The resistivity is that of a lone defect in the infinite metal, to all orders in the large cell's self-consistent potential (on 3×3×3 k-points), and is averaged over its equivalent sites and orientations. One at.% is one defect for each 100 of the crystal's atoms. At the Si site, a separate search in that small cell began with the guest in holes beside the empty site, or in the place of an unlike neighbour that had moved onto it. A few of its lowest new ends were further starts, and were ranked in the large cell too. One is taken if it's lower by about 0.02 eV or more. At the Si site, that search had one more start, which was modelled on the lowest form of a wider search of ours, in which learned potentials proposed forms and VASP relaxed them. At the Si site, a lower form of another sort, with the guest well off that site or a host atom off its own, is given separately, as a pair. Its gain is from the final runs, while the energies of the next lowest ends are the relaxations', so the two can differ. PBEsol, RPBE and LAK take the same structure, scaled to their own volume of the crystal. It's the cold, dilute limit, with no phonons, clusters or Kondo effect, and with no spin–orbit coupling unless that is named.", "our tests": "In our r²SCAN tests on about ten symmetric defects in six good metals, a denser mesh or a smearing of 0.04 eV changed the resistivity by at most 2%, and a cell of half the size by at most 4% (or 5% for one very weak scatterer). On 28 impurities' places, about twice as many fresh starts of the same kinds found nothing lower by more than about 0.01 eV, but other kinds of start often did. The functionals' spread is no bound on the error. Every guest between the sites also had a separate search, which began with it in a host atom's place. That found a lower form for about one in twelve, all in compounds, and their records give that form or tell of it. About half of all the guests between the sites also had a wider search in VASP, which led to a form lower than ours for about 4% of them, so some of the rest probably have one too. Where H, B, C, N, O, F, P, S, Cl or Ar stands for a host atom, it was also searched from farther off that site. That found a lower form or pair at about one site in five, as their records say. Other guests had that search only in a few roomy hosts. About 600 of the searched sites also had a wider search in VASP, which led to a still lower form or pair at about 4% of them, so some of the rest probably have one too.", "lab check": "This method passed its lab check on elemental metals. The main method differed from the measured residual resistivities of 67 solutes and vacancies, in 12 elemental metals, by 30% on average, where our limit for passing is 35%. The 6 vacancies were off by a factor of 1.6 on average (5 too high), and the 12 solutes in cobalt by a factor of 1.6 on average (11 too low). The worst was a magnetic solute, too low by a factor of 4.9 in r²SCAN, but within a quarter in three other functionals. The main method differed from 6 less certain values, among them Ru's only two, by a factor of 2.3 on average. We found no measurement for Rh, Ir or a compound.", "host": {"formula": "Mo3Si", "structure": "A15", "space group": "Pm-3n (223)", "a, b and c in r²SCAN, Å": [4.884, 4.884, 4.884]}, "defects": [{"defect": "N between the sites", "the added resistivity in the dilute limit, in µΩ·cm per at.%, as a mean over directions": {"r²SCAN": 15.5, "PBEsol": 15.5, "RPBE": 15.6, "LAK": 15.6}, "the methods' range, as % of their mean": 1, "that resistivity from the small cell, in r²SCAN": {"relaxed": 15.7}, "the relaxed defect, in r²SCAN": {"nearest atoms' distances from it, Å (and those of their sites in the perfect crystal)": ["1 Si at 1.69 (1.27)", "1 Mo at 1.99 (1.85)", "1 Mo at 2.00 (1.77)"], "largest move of a host atom, Å": 0.42, "swelling of the crystal at a fixed number of sites, Å³, from the stress": 9.9, "Bader charge, e": -1.84, "host atoms' median Bader charges, e": {"Si": -0.61, "Mo": 0.2}}, "search": {"starts": 5, "of which ended in this form": 3, "next lowest ends, in r²SCAN": [{"eV higher, in the small cell": 0.61, "nearest atoms": {"Mo": 4}, "shortest distance, Å": 1.88}]}}, {"defect": "N bound to a vacancy on the Si site", "the added resistivity in the dilute limit, in µΩ·cm per at.%, as a mean over directions": {"r²SCAN": 13.9, "PBEsol": 13.9, "RPBE": 14.0, "LAK": 14.1}, "the methods' range, as % of their mean": 1, "that resistivity from the small cell, in r²SCAN": {"relaxed": 14.2, "with the host's atoms left on their sites": 9.29}, "the relaxed defect, in r²SCAN": {"nearest atoms' distances from it, Å (and those of their sites in the perfect crystal)": ["1 Mo at 1.96 (1.74)", "1 Mo at 2.21 (2.25)", "2 Mo at 2.33 (2.50)"], "largest move of a host atom, Å": 0.22, "distance from the site's middle, Å": 0.99, "swelling of the crystal at a fixed number of sites, Å³, from the stress": -0.9, "Bader charge, e": -1.33, "host atoms' median Bader charges, e": {"Si": -0.61, "Mo": 0.2}}, "search": {"starts": 6, "of which ended in this form": 4, "next lowest ends, in r²SCAN": [{"eV higher, in the small cell": 1.73, "nearest atoms": {"Mo": 5}, "shortest distance, Å": 1.88}, {"eV higher, in the small cell": 1.91, "nearest atoms": {"Mo": 5}, "shortest distance, Å": 1.89}]}, "doubts": ["Some of these results are doubtful; see the notes after them."], "notes_on_the_results": {"doubts": ["In r²SCAN it's only metastable, since the same atoms are 0.31 eV lower as a pair: N at a vacancy of Mo, near Mo on the Si site."]}}, {"defect": "N bound to a vacancy on the Mo site", "the added resistivity in the dilute limit, in µΩ·cm per at.%, as a mean over directions": {"r²SCAN": 20.3, "PBEsol": 20.0, "RPBE": 20.3, "LAK": 20.4}, "the methods' range, as % of their mean": 2, "that resistivity from the small cell, in r²SCAN": {"relaxed": 20.4, "with the host's atoms left on their sites": 21.1}, "the relaxed defect, in r²SCAN": {"nearest atoms' distances from it, Å (and those of their sites in the perfect crystal)": ["1 Si at 1.79 (1.59)", "1 Mo at 2.09 (2.34)", "1 Mo at 2.19 (2.20)", "1 Mo at 2.21 (2.26)"], "largest move of a host atom, Å": 0.29, "distance from the site's middle, Å": 1.26, "swelling of the crystal at a fixed number of sites, Å³, from the stress": -3.1, "Bader charge, e": -1.73, "host atoms' median Bader charges, e": {"Si": -0.61, "Mo": 0.2}}, "search": {"starts": 6, "of which ended in this form": 3, "next lowest ends, in r²SCAN": [{"eV higher, in the large cell": 0.13, "nearest atoms": {"Si": 1, "Mo": 3}, "shortest distance, Å": 1.96}]}}], "lower pairs": [{"defect": "N at a vacancy of Mo, near Mo on the Si site", "the added resistivity in the dilute limit, in µΩ·cm per at.%, as a mean over directions": {"r²SCAN": 35.2, "PBEsol": 35.6, "RPBE": 35.7, "LAK": 34.8}, "the methods' range, as % of their mean": 3, "its energy less that of N bound to a vacancy on the Si site, which has the same atoms, eV": {"r²SCAN": -0.31, "PBEsol": -0.31, "RPBE": -0.47}, "that resistivity from the small cell, in r²SCAN": {"relaxed": 34.9}, "the relaxed defect, in r²SCAN": {"nearest atoms' distances from it, Å (and those of their sites in the perfect crystal)": ["1 Mo at 1.98 (1.20)", "1 Mo at 1.98 (2.25)", "2 Mo at 2.08 (1.96)"], "largest move of a host atom, Å": 2.53, "distance from the site's middle, Å": 2.17, "its distance from the nearest site, which is Mo's, Å": 1.2, "host atoms that moved over 1 Å": ["Mo by 2.53 Å, to 0.20 Å from the nearest site, which is Si's"], "swelling of the crystal at a fixed number of sites, Å³, from the stress": 3.6, "Bader charge, e": -1.31, "host atoms' median Bader charges, e": {"Si": -0.61, "Mo": 0.2}}, "search": {"starts": 7, "of which ended in this form": 1, "next lowest ends, in r²SCAN": [{"eV higher, in the large cell": 0.33, "nearest atoms": {"Mo": 4}, "shortest distance, Å": 1.96}]}}], "where it sits": {"about": "Each place's energy over the lowest one's, in eV, with any host atom that it replaces returned to the crystal. Vibrations are left out, and this doesn't say how much dissolves. Those of the lower pairs that have a displaced host atom are left out of all this, and can be the lowest near a bound. The energies depend on the host's chemical potentials, and are given at the two outer bounds, where one of its own point defects costs nothing. A compound that forms a second phase first can stop an eV or more short of either. A functional is left out if those defects lack it, or if in it they would form by themselves. A place that is lowest at both bounds is lowest at any composition, and otherwise these don't settle it.", "at the bound that is rich in Mo": {"between the sites": {"r²SCAN": 0.2, "PBEsol": 0.2, "RPBE": 0.1}, "bound to a vacancy on the Si site": {"r²SCAN": 0.0, "PBEsol": 0.0, "RPBE": 0.0}, "bound to a vacancy on the Mo site": {"r²SCAN": 1.04, "PBEsol": 1.07, "RPBE": 0.84}}, "at the bound that is rich in Si": {"between the sites": {"r²SCAN": 0.13, "PBEsol": 0.06, "RPBE": 0.12}, "bound to a vacancy on the Si site": {"r²SCAN": 2.86, "PBEsol": 2.66, "RPBE": 2.63}, "bound to a vacancy on the Mo site": {"r²SCAN": 0.0, "PBEsol": 0.0, "RPBE": 0.0}}, "halfway between those": {"between the sites": {"r²SCAN": 0.0, "PBEsol": 0.0, "RPBE": 0.0}, "bound to a vacancy on the Si site": {"r²SCAN": 1.26, "PBEsol": 1.2, "RPBE": 1.2}, "bound to a vacancy on the Mo site": {"r²SCAN": 0.36, "PBEsol": 0.4, "RPBE": 0.31}}}, "series": ["The resistivity of N between the sites in conductors for wiring", "The resistivity of foreign atoms between the sites of Mo3Si", "The resistivity of N in place of an atom in conductors for wiring", "The resistivity of foreign atoms on the Si site of Mo3Si", "The resistivity of foreign atoms on the Mo site of Mo3Si", "The resistivity of N paired with a vacancy or a displaced atom in conductors for wiring"], "structures, in r²SCAN": {"crystal": {"primitive vectors, Å": [[4.8844, 0.0, 0.0], [0.0, 4.8844, 0.0], [0.0, 0.0, 4.8844]], "atoms, Å": ["Si 0 0 0", "Si 2.4422 2.4422 2.4422", "Mo 2.4422 0 3.6633", "Mo 2.4422 0 1.2211", "Mo 0 1.2211 2.4422", "Mo 0 3.6633 2.4422", "Mo 1.2211 2.4422 0", "Mo 3.6633 2.4422 0"], "supercell, in primitive vectors": [[3, 0, 0], [0, 3, 0], [0, 0, 3]]}, "N between the sites": {"place in the crystal, Å": [0.436, 0.995, 0.658], "nearest atoms, from there": ["N 0 0 0", "Si -0.611 -1.304 -0.879", "Mo -0.483 0.209 1.918", "Mo 0.918 1.627 -0.705", "Mo 1.942 -0.936 0.535", "Mo -1.629 1.413 -0.612", "Mo -0.475 -2.251 1.85", "Mo 2.055 -0.993 -1.928", "Si 2.042 1.497 1.823", "Mo -2.94 -1.043 0.591", "Mo -0.437 0.238 -3.154", "Mo -0.432 2.676 1.821", "Mo 0.781 -3.467 -0.669", "Mo -2.92 -1.013 -1.884", "Mo 3.291 1.492 -0.671", "Si -2.889 1.437 1.809", "Mo 1.999 -0.99 2.992", "Mo -0.426 -2.237 -3.169", "Mo -1.693 -3.529 -0.644", "Si -0.44 3.89 -0.65", "Si 2.023 1.465 -3.122", "Mo -0.419 2.677 -3.101", "Mo -2.894 -1 3.027", "Si 1.996 -3.423 1.775", "Mo -4.071 1.434 -0.65", "Si -0.442 -1 4.272"]}, "N bound to a vacancy on the Si site": {"place in the crystal, Å": [0.0, 0.0, 0.0], "nearest atoms, from there": ["N 0.419 0.897 0", "Mo 0.006 1.163 2.275", "Mo 0.006 1.163 -2.275", "Mo 2.368 0.039 1.212", "Mo 2.368 0.039 -1.212", "Mo -1.219 2.383 0", "Mo 1.196 -2.455 0", "Mo -1.224 -2.442 0", "Mo -0.019 -1.255 2.443", "Mo -0.019 -1.255 -2.443", "Mo -2.468 -0.038 1.213", "Mo -2.468 -0.038 -1.213", "Mo 1.35 2.618 0", "Si -2.431 2.429 2.43", "Si -2.431 2.429 -2.43", "Si 2.432 -2.43 2.436", "Si 2.432 -2.43 -2.436", "Si -2.454 -2.458 2.443", "Si -2.454 -2.458 -2.443", "Si 2.459 2.478 2.454", "Si 2.459 2.478 -2.454", "Mo 3.639 -2.432 0", "Mo 0.005 3.647 2.435", "Mo 0.005 3.647 -2.435", "Mo -3.647 2.436 0"]}, "N bound to a vacancy on the Mo site": {"place in the crystal, Å": [2.442, 0.0, 3.663], "nearest atoms, from there": ["N 0.393 -1.125 -0.423", "Mo 0.002 -0.011 -2.15", "Mo 0.004 0.011 2.267", "Si 0.003 2.397 -1.167", "Si -2.41 0.012 1.186", "Si 2.469 0.055 1.247", "Si -0.059 -2.605 -1.322", "Mo 1.22 -2.39 1.191", "Mo 2.442 -1.22 -1.199", "Mo -1.249 -2.428 1.223", "Mo 1.222 2.442 1.234", "Mo -1.217 2.452 1.236", "Mo -2.473 1.217 -1.218", "Mo 2.488 1.245 -1.215", "Mo -2.542 -1.207 -1.249", "Si 0.005 -2.406 3.628", "Si 2.405 -0.005 -3.63", "Si -2.408 0.001 -3.645", "Si 0.004 2.417 3.655", "Mo 1.223 2.425 -3.628", "Mo -1.222 2.428 -3.631", "Mo -2.449 -1.218 3.644", "Mo -2.446 1.226 3.648", "Mo 3.658 -2.434 1.217", "Mo 2.45 -1.221 3.652", "Mo -2.437 3.666 -1.214", "Mo -1.232 -2.441 -3.657"]}, "N at a vacancy of Mo, near Mo on the Si site": {"place of the site that lost its atom, Å": [0.0, 0.0, 0.0], "nearest atoms, from there": ["Mo 0.174 0 -0.104", "N 1.34 0 -1.705", "Mo 2.482 0 1.056", "Mo -2.446 0 1.213", "Mo 0.003 1.23 2.446", "Mo 0.003 -1.23 2.446", "Mo -1.223 2.461 0", "Mo -1.223 -2.461 0", "Mo -2.471 0 -1.236", "Mo -0.087 1.272 -2.535", "Mo -0.087 -1.272 -2.535", "Mo 1.244 2.564 0.04", "Mo 1.244 -2.564 0.04", "Mo 2.417 0 -3.368", "Si 2.455 2.424 2.441", "Si 2.455 -2.424 2.441", "Si -2.438 2.444 2.441", "Si -2.438 -2.444 2.441", "Si -2.462 2.463 -2.457", "Si -2.462 -2.463 -2.457", "Si 2.478 2.499 -2.419", "Si 2.478 -2.499 -2.419", "Mo 2.448 0 3.566", "Mo -2.432 0 3.652", "Mo -3.654 2.441 -0.001", "Mo -3.654 -2.441 -0.001"]}}, "run_times": ["r²SCAN relaxation of the perfect crystal in our DFT code (8 atoms): 7 s on 8 vCPUs (AMD EPYC).", "r²SCAN relaxations from several starts, without symmetry, in our DFT code, 4 runs (64 to 65 atoms): 630 to 3,422 s each on 16 vCPUs (AMD EPYC, Intel Xeon, Intel Xeon Platinum 8259CL).", "r²SCAN search for lower electronic states in our DFT code, 4 runs (64 to 65 atoms): 468 to 771 s each on 16 vCPUs (AMD EPYC, Intel Xeon 6975P-C).", "PBEsol stresses of the perfect crystal, for its volume, in our DFT code (8 atoms): 12 s on 8 vCPUs (AMD EPYC).", "PBEsol search for lower electronic states in our DFT code, 4 runs (64 to 65 atoms): 230 to 1,041 s each on 16 vCPUs (AMD EPYC, Intel Xeon, Intel Xeon Platinum 8488C).", "RPBE stresses of the perfect crystal, for its volume, in our DFT code (8 atoms): 12 s on 8 vCPUs (AMD EPYC).", "RPBE search for lower electronic states in our DFT code, 4 runs (64 to 65 atoms): 260 to 649 s each on 16 vCPUs (AMD EPYC, AMD EPYC 9755, Intel Xeon 6975P-C, Intel Xeon Platinum 8488C).", "r²SCAN relaxation in our DFT code, in which at least one calculation stopped for want of memory, 5 runs: 414 to 1,712 s each on 16 vCPUs (AMD EPYC 9755, Intel Xeon, Intel Xeon 6975P-C, Intel Xeon Platinum 8488C).", "r²SCAN relaxation in our DFT code, 5 runs (216 to 217 atoms): 30 to 49 s each on one H100.", "r²SCAN residual resistivity in our DFT code, in which at least one calculation stopped for want of memory, 2 runs: 299 to 450 s each on 16 vCPUs (AMD EPYC 9755, Intel Xeon 6975P-C).", "r²SCAN residual resistivity in our DFT code, 2 runs (216 to 217 atoms): 36 to 38 s each on one H100.", "PBEsol residual resistivity in our DFT code, in which at least one calculation stopped for want of memory, 2 runs: 213 to 757 s each on 16 vCPUs (Intel Xeon, Intel Xeon Platinum 8259CL).", "PBEsol residual resistivity in our DFT code, 2 runs (216 to 217 atoms): 29 to 32 s each on one H100.", "RPBE residual resistivity in our DFT code, in which at least one calculation stopped for want of memory, 2 runs: 203 to 373 s each on 16 vCPUs (AMD EPYC, Intel Xeon).", "RPBE residual resistivity in our DFT code, 2 runs (216 to 217 atoms): 33 to 36 s each on one H100.", "LAK stresses of the perfect crystal, for its volume, in our DFT code (8 atoms): 23 s on 8 vCPUs (AMD EPYC).", "LAK residual resistivity in our DFT code, in which at least one calculation stopped for want of memory, 4 runs: 271 to 445 s each on 16 vCPUs (AMD EPYC, Intel Xeon, Intel Xeon 6975P-C).", "LAK residual resistivity in our DFT code, 4 runs (216 to 217 atoms): 36 to 42 s each on one H100.", "r²SCAN residual resistivity in our DFT code, 8 runs (64 to 216 atoms): 138 to 1,533 s each on 16 vCPUs (AMD EPYC, AMD EPYC 9755, Intel Xeon, Intel Xeon 6975P-C).", "r²SCAN single point on the perfect supercell in our DFT code, 2 runs (64 to 216 atoms): 10 to 45 s each on 16 vCPUs (AMD EPYC).", "PBEsol single point on the perfect supercell in our DFT code (216 atoms): 26 s on 16 vCPUs (AMD EPYC).", "RPBE single point on the perfect supercell in our DFT code (216 atoms): 36 s on 16 vCPUs (AMD EPYC).", "r²SCAN stresses of the perfect crystal, for its volume, in our DFT code (8 atoms): 22 s on 8 vCPUs (AMD EPYC).", "PBEsol residual resistivity in our DFT code, 2 runs (216 atoms): 729 to 2,665 s each on 16 vCPUs (AMD EPYC, Intel Xeon).", "RPBE residual resistivity in our DFT code, 2 runs (216 atoms): 482 to 764 s each on 16 vCPUs (AMD EPYC, Intel Xeon)."]}